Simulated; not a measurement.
{"formula": "Y3GaS6", "space_group": "Cmc2_1", "property": "point defect", "of": {"defect": "interstitial H"}, "method": {"name": "DD-RSH-CAM supercell at one k-point, with the atoms held where r²SCAN left them after a search in PBEsol, and corrected for its size", "program": "VASP 6.6.1, with our DFT code for the band gap and the permittivities, and pydefect 0.10.1 for the correction", "known_error": "Hydrogen's levels were 0.13 eV from measured ones on average in eight semiconductors, though in wide gaps it came out deep where a shallow state is also seen."}, "notes": ["Charges from +1 to −1 were calculated, in a supercell of 60 atoms whose images lie 10.7 Å apart. There, at one mean-value k-point, away from Γ, VASP relaxed eleven defect structures with PBEsol, and then, with r²SCAN, the best at each charge that the defect held. A relaxation stops, often at its first step in the second functional, once it is predicted to gain under 4 meV more in the first or 8 meV in the second, and that gain is counted. One that runs out of steps may have up to 50 meV left. The size correction (after Kumagai and Oba) uses a static permittivity of 12.3 to 13.3 by axis.", "Only its likeliest places were calculated, so a lower one may have been missed. Only the nearest neighbours are listed, so longer bonds may be left out.", "The remaining notes are on the crystal's structure and ground state.", "The gap in r²SCAN is typically 20 to 30% too narrow, by our tests."], "structure": {"cell": {"a": 10.694, "b": 13.287, "c": 6.451}, "sites": [["Y", "4a", 0, 0.0984, 0], ["Y", "8b", 0.185, 0.4002, 0.0875], ["Ga", "4a", 0, 0.2996, 0.6251], ["S", "4a", 0, 0.2832, 0.2758], ["S", "4a", 0, 0.459, 0.7691], ["S", "8b", 0.1626, 0.03, 0.2928], ["S", "8b", 0.1647, 0.2331, 0.8025]], "relaxed_in": "r²SCAN", "starting_structure": "a calculated one from the Materials Project"}, "values": {"host_band_gap_eV": 3.54, "stable_charges": [1, -1], "transition_levels": [{"charges": "+1/-1", "above_valence_band_eV": 2.12, "below_conduction_band_eV": 1.42}]}, "ground_state": {"method": "r²SCAN", "program": "our DFT code", "energy_above_hull_meV_per_atom": 0, "magnetic_order": "none"}, "notes_on_the_results": {"notes": ["VASP then ran DD-RSH-CAM on three of the defect's structures and on the perfect cell, with the atoms held. Those are the states that were stable in r²SCAN or might become so, and the hybrid hasn't tested any other charge. The valence-band top is the perfect cell's highest level, moved by r²SCAN's step from its k-point to the true top, and the gap of 3.5 eV is DD-RSH-CAM's by our DFT code. DD-RSH-CAM's share of exact exchange falls from 100% at short range to 17% at long range, which is the inverse of the crystal's electronic permittivity, and is half way between at 0.4 Å.", "As the Fermi level rises through the gap, the defect's charge goes from +1 to −1. (+1/−1) lies 2.12 eV above the valence-band top and 1.42 eV below the conduction-band bottom. It takes more than one electron at once (negative U), and there the charge 0 lies 1.03 eV higher.", "Counting from the valence-band top, the study from r²SCAN's energies, in HSE06's gap of 3.1 eV, has (+1/−1) at 1.79 eV. That puts (+1/−1) 1.31 eV below HSE06's conduction-band bottom.", "At a charge of +1, it has 1 S at 1.36 Å. At a charge of −1, it has 2 Y at 2.08 to 2.15 Å."]}, "run_times": {"this_property": ["Our DFT code, r²SCAN DFPT permittivity and Born charges with their ground state (20 atoms, 48 k-points, further k-points of its own for the field's response): 32 s on 16 vCPUs (AMD EPYC).", "Our DFT code, RPA@r²SCAN dielectric matrix at one q-point with its ground state (20 atoms, 2 k-points, 1,912 empty bands, 150 eV screening cutoff): 84 s on 16 vCPUs (AMD EPYC).", "Our DFT code, DD-RSH-CAM single point (20 atoms, 36 k-points): 1.8 min on 32 vCPUs (AMD EPYC).", "Our DFT code, DD-RSH-CAM's screened stand-in single point with band energies (20 atoms, 36 k-points, bands at 3 k-points): 2.5 min on 32 vCPUs (AMD EPYC).", "Our DFT code, r²SCAN single point (20 atoms, 24 k-points): 18 s on 4 vCPUs (AMD EPYC).", "Our DFT code, HSE06 single point with band energies (20 atoms, 36 k-points, bands at 3 k-points): 2.4 min on 32 vCPUs (AMD EPYC).", "Our DFT code, r²SCAN single point with band energies (20 atoms, 54 k-points, bands at 4 k-points): 39 s on 4 vCPUs (AMD EPYC).", "Our DFT code, r²SCAN DFPT Γ-point phonons, permittivity and Born charges with their ground state (20 atoms, 48 k-points, further k-points of its own for the field's response): 91 s on 16 vCPUs (AMD EPYC).", "pydefect, finite-size charge corrections, 13 runs: 1 to 3 s each on 4 vCPUs (AMD EPYC), summing to 27 s.", "Its runs, timed or not, include those on the perfect crystal, and the semilocal search for the defect's structures."]}}